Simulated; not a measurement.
{"formula": "Zr2Ni2InSb", "space_group": "I-42d", "property": "Seebeck coefficient against doping and temperature", "of": {"carriers": "electrons"}, "method": {"name": "Boltzmann equation at a constant relaxation time, on r²SCAN's bands with spin–orbit coupling", "program": "The DFT code and BoltzTraP2 26.3.1", "known_error": "In our tests on 18 doped crystals with gaps under 1 eV in r²SCAN, it missed 76 measured coefficients by 24 μV/K in the median, and nine in ten by under 100."}, "notes": ["BoltzTraP2 interpolated the bands from 214 k-points that symmetry leaves distinct, and misses further points near the edges by about 2 meV.", "The undoped values hang on the gap, and the coefficient above all on the assumption that electrons and holes have the same relaxation time. At 300 K they hold only for a perfect crystal, since a real one's defects can outnumber so few carriers. At 300 K the coefficient can be tens of μV/K off, since the sums count no state over 18 kT from the Fermi level.", "Each mass is that of one parabolic band with as many electrons and the same conductivity or Seebeck coefficient. Those are of the electrons alone, and count the undoped crystal's own among them.", "The values without an axis are for grains of all orientations side by side.", "While one sign of carrier conducts, the coefficient depends on how the relaxation time changes with energy, and not on its length. The second set of values has scattering in proportion to the density of states, which in doped crystals missed measurements by more, nearly always falling short, and sometimes had the wrong sign.", "The highest power factor is sought among the dopings of 10¹⁷ to 10²¹ per cm³ that give the coefficient the carriers' own sign, and leave the Fermi level within 0.5 eV of the gap.", "Doping only moves the Fermi level in the static crystal's bands, which is crude at 10²¹ per cm³. Phonon drag and polarons are left out, and whether the crystal can be so doped or so heated isn't calculated.", "The remaining notes are on the crystal's structure and ground state.", "In an intermetallic compound, boride, carbide or silicide of a transition metal, the gap in r²SCAN can be too wide as well as too narrow."], "caution": "Some of these results are doubtful; see the notes after them.", "structure": {"cell": {"a": 6.107, "c": 12.239}, "sites": [["Zr", "8c", 0, 0, 0.2459], ["Ni", "8d", 0.2598, 0.25, 0.125], ["In", "4a", 0, 0, 0], ["Sb", "4b", 0, 0, 0.5]], "relaxed_in": "r²SCAN", "starting_structure": "a calculated one from the Open Quantum Materials Database"}, "values": {"net_doping_per_cm3": [1e+18, 1e+19, 1e+20, 1e+21], "seebeck_coefficient_microvolt_per_K": {"300 K": [-573, -376, -186, -47], "600 K": [-401, -449, -262, -93], "900 K": [-218, -288, -301, -130]}, "seebeck_coefficient_with_scattering_by_density_of_states_microvolt_per_K": {"300 K": [-516, -322, -150, -27], "600 K": [-515, -411, -222, -61], "900 K": [-358, -362, -263, -90]}, "seebeck_coefficient_by_axis_microvolt_per_K": {"a": {"300 K": [-569, -372, -185, -51], "600 K": [-348, -448, -264, -97], "900 K": [-167, -252, -303, -134]}, "c": {"300 K": [-581, -383, -188, -41], "600 K": [-508, -451, -259, -85], "900 K": [-335, -362, -298, -121]}}, "conductivity_over_relaxation_time_1e18_per_ohm_m_s": {"300 K": [0.043, 0.43, 4.3, 38], "600 K": [0.085, 0.42, 4.1, 37], "900 K": [0.8, 0.95, 4.0, 36]}, "conductivity_over_relaxation_time_by_axis_1e18_per_ohm_m_s": {"a": {"300 K": [0.042, 0.42, 4.1, 37], "600 K": [0.085, 0.4, 3.9, 36], "900 K": [0.83, 0.96, 3.9, 35]}, "c": {"300 K": [0.046, 0.46, 4.7, 41], "600 K": [0.085, 0.45, 4.4, 38], "900 K": [0.73, 0.93, 4.2, 36]}}, "undoped_seebeck_coefficient_microvolt_per_K": {"300 K": -390, "600 K": -246, "900 K": -208}, "undoped_seebeck_coefficient_with_scattering_by_density_of_states_microvolt_per_K": {"300 K": -898, "600 K": -493, "900 K": -357}, "undoped_seebeck_coefficient_by_axis_microvolt_per_K": {"a": {"300 K": -258, "600 K": -162, "900 K": -155}, "c": {"300 K": -697, "600 K": -436, "900 K": -330}}, "undoped_conductivity_over_relaxation_time_1e18_per_ohm_m_s": {"300 K": 7.3e-05, "600 K": 0.067, "900 K": 0.78}, "undoped_conductivity_over_relaxation_time_by_axis_1e18_per_ohm_m_s": {"a": {"300 K": 7.7e-05, "600 K": 0.07, "900 K": 0.82}, "c": {"300 K": 6.6e-05, "600 K": 0.061, "900 K": 0.72}}, "undoped_carriers_of_each_sign_per_cm3": {"300 K": 1200000000000000.0, "600 K": 1.2e+18, "900 K": 1.5e+19}, "fermi_level_above_the_conduction_band_bottom_eV": {"300 K": [-0.1, -0.04, 0.03, 0.2], "600 K": [-0.23, -0.14, -0.02, 0.19], "900 K": [-0.23, -0.21, -0.08, 0.17]}, "conductivity_mass_in_electron_masses": {"300 K": [0.65, 0.65, 0.66, 0.73], "600 K": [0.68, 0.68, 0.69, 0.76], "900 K": [0.72, 0.72, 0.73, 0.79]}, "seebeck_mass_in_electron_masses": {"300 K": [1.9, 1.9, 1.8, 1.6], "600 K": [1.8, 1.8, 1.7, 1.7], "900 K": [1.7, 1.7, 1.7, 1.7]}, "highest_power_factor_over_relaxation_time_1e10_W_per_m_K2_s": {"300 K": 16, "600 K": 37, "900 K": 61}, "doping_at_that_power_factor_per_cm3": {"300 K": 2e+20, "600 K": 4e+20, "900 K": 7e+20}, "seebeck_coefficient_at_that_power_factor_microvolt_per_K": {"300 K": -144, "600 K": -153, "900 K": -151}, "gap_of_these_bands_eV": 0.6}, "ground_state": {"method": "r²SCAN", "program": "dft", "energy_above_hull_meV_per_atom": 0, "magnetic_order": "none"}, "notes_on_the_results": {"notes": ["The undoped crystal's own electrons and holes change the coefficient by 10 μV/K or more up to 10¹⁸ per cm³ at 600 K and up to 10¹⁹ at 900 K, and the second set's often at heavier doping and lower temperature too. Those values hang on the gap, and on giving electrons and holes the same relaxation time. HSE06 gives these bands a gap of 0.58 eV.", "The bands have a gap of 0.60 eV, against a gap of 0.60 eV without spin–orbit coupling.", "Within 0.3 eV of their bottom, the conduction bands have minima at Γ (one valley) and at the zone-boundary point k = (0, 0, 1) (one valley, shared by 2 bands, 0.01 eV higher). Here k is in the reciprocal axes of the conventional cell. Valleys with a barrier of under 15 meV between them count as one."]}, "run_times": {"this_property": ["r²SCAN+SOC single point with band energies, 3 runs (12 atoms, 75 k-points): from 26 s (bands at 27 k-points) to 63 s (bands at 121 k-points) on 16 vCPUs (AMD EPYC), summing to 2.4 min.", "BoltzTraP2, band interpolation and Boltzmann transport (12 atoms, 24 bands, 214 irreducible k-points): 12 s on 4 vCPUs (AMD EPYC).", "BoltzTraP2, band interpolation and search for valleys (12 atoms, 24 bands, 214 irreducible k-points): 5 s on 4 vCPUs (AMD EPYC).", "Together these used 39 vCPU-minutes."]}}